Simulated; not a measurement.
{"formula": "Ru2CrAl", "space_group": "P4/mmm", "property": "orbital make-up of the electronic states", "method": {"name": "r²SCAN, with Löwdin's projections of the states", "program": "our DFT code", "known_error": "In our tests on 61 crystals, our DFT code and VASP agreed within 0.05 eV on a centre and 1 point on a share nine times in ten, but another choice of orbitals often changes a share by 10 to 60% of itself, and typically moves a centre by 0.1 eV, or by 0.3 for an early metal's d and 0.7 for a metal's p."}, "notes": ["Our DFT code projects the states on free atoms' orbitals, made orthogonal by Löwdin's method, and our own script averages over energy, so counts and shares are approximate.", "A shell's centre is the mean energy of the middle 80% of its filled states, over all its element's atoms, and its marks are the means around their 10% and 90% points. Its count includes its share of the bonds, so a formally empty shell has one too.", "Energies are from the Fermi level, and states are counted down to −12 eV, or −17 for Cr 3d and Al 3p. A shell may have gaps between its marks, so its centre is a mean and needn't be a level. Weight in a distant band can pull a mark far out, and the centre too.", "Densities of states are of both spins, and are converged to about 5%, except beside narrow peaks and in dips. Those at the Fermi level are averaged over about 0.1 eV, so beside a steep edge they take in its tail.", "The rest of the states lies in shells that aren't named, such as most elements' outer s, or in no orbital, as between the atoms. Most metals' empty p shells aren't projected on, so their neighbours' counts and shares take in part of that weight.", "The remaining notes are on the crystal's structure and ground state.", "r²SCAN can give a metal moments that are too large, or that the real one lacks, and can choose the wrong order."], "caution": "The crystal's structure or ground state is in some doubt; see the notes after the results.", "values": {"filled_shells": {"Ru 4d": {"electrons_per_atom": 7.4, "centre_eV": -2.81, "lower_mark_eV": -5.0, "upper_mark_eV": -0.9}, "Cr 3d": {"electrons_per_atom": 4.9, "centre_eV": -2.47, "lower_mark_eV": -4.6, "upper_mark_eV": -0.5}, "Al 3p": {"electrons_per_atom": 2.1, "centre_eV": -3.94, "lower_mark_eV": -7.1, "upper_mark_eV": -1.1}}, "states_at_the_fermi_level_per_eV_per_atom": 0.44, "mean_states_per_eV_per_atom_in_ranges_from_the_fermi_level": {"−1.5 to 0 eV": 0.92, "−0.3 to 0 eV": 0.38, "0 to 0.3 eV": 0.61, "0 to 1.5 eV": 0.79}, "shares_at_the_fermi_level_percent": {"Cr 3d": 48, "Ru 4d": 43, "Al 3p": 3, "the rest": 6}, "states_at_the_fermi_level_per_eV_per_atom_of_its_element": {"Ru 4d": 0.38, "Cr 3d": 0.85, "Al 3p": 0.053}}, "structure": {"cell": {"a": 2.951, "c": 6.018}, "sites": [["Ru", "2g", 0, 0, 0.2467], ["Cr", "1c", 0.5, 0.5, 0], ["Al", "1d", 0.5, 0.5, 0.5]], "relaxed_in": "r²SCAN", "starting_structure": "a calculated one from the Open Quantum Materials Database"}, "ground_state": {"method": "r²SCAN", "program": "our DFT code", "energy_above_hull_meV_per_atom": 0, "magnetic_order": "antiferromagnetic", "kind_of_order_is_decided_in_this_method": false}, "notes_on_the_results": {"notes": ["Within 1.5 eV of the Fermi level the density of states, per eV and atom and averaged over about 0.1 eV, is highest (1.35) at the lower end of that range. Within 1.5 eV of the Fermi level it is lowest (0.36) at −0.15 eV.", "The remaining notes are on the crystal's structure and ground state.", "The magnetic order is undecided, since the lowest states are too close to rank with confidence."]}, "run_times": {"this_property": ["Our DFT code, r²SCAN single point with density of states (8 atoms, 432 k-points, 2,904-point k-mesh for the density of states, spin-polarised): 30 s on 16 vCPUs (AMD EPYC)."]}}